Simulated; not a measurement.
{"formula": "Ca2Pt6SiB", "space_group": "R-3m", "property": "orbital make-up of the electronic states", "method": {"name": "r²SCAN, with Löwdin's projections of the states", "program": "our DFT code", "known_error": "In our tests on 61 crystals, our DFT code and VASP agreed within 0.05 eV on a centre and 1 point on a share nine times in ten, but another choice of orbitals often changes a share by 10 to 60% of itself, and typically moves a centre by 0.1 eV, or by 0.3 for an early metal's d and 0.7 for a metal's p."}, "notes": ["Our DFT code projects the states on free atoms' orbitals, made orthogonal by Löwdin's method, and our own script averages over energy, so counts and shares are approximate.", "A shell's centre is the mean energy of the middle 80% of its filled states, over all its element's atoms, and its marks are the means around their 10% and 90% points. Its count includes its share of the bonds, so a formally empty shell has one too.", "Energies are from the Fermi level, and states are counted down to −12 eV, or −17 for Si 3p and B 2p. A shell may have gaps between its marks, so its centre is a mean and needn't be a level. Weight in a distant band can pull a mark far out, and the centre too.", "Densities of states are of both spins, and are converged to about 5%, except beside narrow peaks and in dips. Those at the Fermi level are averaged over about 0.1 eV, so beside a steep edge they take in its tail.", "The rest of the states lies in shells that aren't named, such as most elements' outer s, or in no orbital, as between the atoms. Most metals' empty p shells aren't projected on, so their neighbours' counts and shares take in part of that weight.", "The empty d shell of Ca is projected on for the shares, and not for the counts.", "The d shell of Ca is wide enough to take in part of the neighbours' states, so its weight at the Fermi level can be too high.", "These states are calculated without spin–orbit coupling, which would split Pt 5d."], "structure": {"cell": {"a": 5.69, "c": 18.435}, "sites": [["Ca", "6c", 0, 0, 0.2881], ["Pt", "18h", 0.1579, 0.8421, 0.1025], ["Si", "3a", 0, 0, 0], ["B", "3b", 0, 0, 0.5]], "relaxed_in": "r²SCAN", "starting_structure": "a calculated one from the Alexandria database"}, "values": {"filled_shells": {"Pt 5d": {"electrons_per_atom": 9.1, "centre_eV": -3.34, "lower_mark_eV": -5.8, "upper_mark_eV": -1.5}, "Si 3p": {"electrons_per_atom": 3.0, "centre_eV": -4.32, "lower_mark_eV": -7.3, "upper_mark_eV": -1.1}, "B 2p": {"electrons_per_atom": 2.8, "centre_eV": -5.03, "lower_mark_eV": -7.5, "upper_mark_eV": -0.7}}, "states_at_the_fermi_level_per_eV_per_atom": 0.22, "mean_states_per_eV_per_atom_in_ranges_from_the_fermi_level": {"−1.5 to 0 eV": 0.5, "−0.3 to 0 eV": 0.32, "0 to 0.3 eV": 0.19, "0 to 1.5 eV": 0.3}, "shares_at_the_fermi_level_percent": {"Pt 5d": 39, "Ca 3d": 12, "B 2p": 10, "Si 3p": 8, "the rest": 31}, "states_at_the_fermi_level_per_eV_per_atom_of_its_element": {"Ca 3d": 0.13, "Pt 5d": 0.14, "Si 3p": 0.18, "B 2p": 0.21}}, "ground_state": {"method": "r²SCAN", "program": "our DFT code", "energy_above_hull_meV_per_atom": 45, "magnetic_order": "none"}, "notes_on_the_results": {"notes": ["Within 1.5 eV of the Fermi level the density of states, per eV and atom and averaged over about 0.1 eV, is highest (1.30) at the lower end of that range. Within 1.5 eV of the Fermi level it is lowest (0.19) at +0.50 eV."]}, "run_times": {"this_property": ["Our DFT code, r²SCAN single point with density of states, 2 runs (10 atoms, 8×8×8 k-mesh, 14×14×14 k-mesh for the density of states): 21 to 23 s each on 16 vCPUs (AMD EPYC).", "Of these, the runs added for the analysis of the shells (methods run: r²SCAN) used 6.1 vCPU-minutes.", "Of these, the runs added for the analysis of the Fermi level (methods run: r²SCAN) used 5.6 vCPU-minutes.", "A calculation may also rest on runs that weren't added for it."]}}